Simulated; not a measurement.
{"formula": "PdAl", "space_group": "Pm-3m", "property": "relaxed structure and ground state", "method": {"name": "PBE", "program": "dft", "in_general": "The crystal is relaxed with density functional theory in a plane-wave PAW code, using PBE, a GGA functional, with spin. DFT starts from a learned potential's guess (PET-MAD or PET-OMat) where that lies near the starting structure, and from the starting structure too where the guess goes far. A few collinear magnetic orders are tried wherever a moment survives, and the relaxation keeps the starting symmetry unless such an order lowers it. All this is at 0 K, for perfectly ordered crystals, without zero-point energy, spin–orbit coupling, a Hubbard U or long-range dispersion forces."}, "values": {"volume_Å3_per_atom": 14.56, "density_g_per_cm3": 7.61, "formation_energy_eV_per_atom": -0.864, "band_gap_eV": 0.0, "magnetic_order": "none"}, "structure": {"cell": {"a": 3.076}, "sites": [["Pd", "1a", 0, 0, 0], ["Al", "1b", 0.5, 0.5, 0.5]], "relaxed_in": "PBE", "starting_structure": "a calculated one from the Materials Project", "before_relaxation": {"space_group": "Pm-3m", "cell": {"a": 3.051}, "sites": [["Pd", "1a", 0, 0, 0], ["Al", "1b", 0.5, 0.5, 0.5]]}}, "notes_on_the_results": {"notes": ["Relaxed PdAl: space group Pm-3m, 2 atoms in the primitive cell, 14.56 Å³ per atom, 7.61 g/cm³", "Neighbours: Pd has 8 Al at 2.66 Å and 6 Pd at 3.08 Å. Al has 8 Pd at 2.66 Å and 6 Al at 3.08 Å.", "Formation energy: −0.864 eV per atom, from fcc Pd (space group Fm-3m) and fcc Al (space group Fm-3m).", "Magnetism: no moments. No lower state came from starting with parallel spins.", "Band gap (PBE): none, so it is a metal. The density of states at the Fermi level, averaged over about 0.1 eV, is 0.32 per eV per atom."]}, "run_times": {"this_calculation": ["PBE single point, 4 runs (2 atoms): from 3 s to 6 s (both of those: 2,048 k-points, spin-polarised, light settings) on 4 vCPUs, summing to 20 s.", "PBE relaxation, 2 runs (2 atoms): 4 s (6,750 k-points, 4 steps) and 9 s (3,456 k-points, 5 steps) on 4 vCPUs.", "PBE single point with band energies (2 atoms, 1,458 k-points, bands at 248 k-points): 7 s on 4 vCPUs (Intel Xeon).", "Together these used 2.7 vCPU-minutes."]}}